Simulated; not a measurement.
{"step": "Ru(acac)2(CO)2* + O* → Ru(acac)(CO)2* + CH3C(O)2CHC(CH3)O*", "covered_by": "O*, 8 in the cell, or 5.0 a nm²", "abbreviations": {"acac": "acetylacetonate, C5H7O2"}, "face": "Ru(0001)", "about": "Part of a network of reactions for the thermal atomic layer deposition of Ru on itself. The slab was cut from the crystal at rev-vdW-DF2's lattice (a = 2.711, c = 4.276 Å), and is 6.4 Å thick, with its lowest 50% of atoms held. In rev-vdW-DF2's tests of this slab with Cl, CO and an adatom, a finer k-mesh than the energies' moved an energy of adsorption by up to 0.01 eV (0.5%), a wider cell (where the site was the same) by 0.01 eV (0.6%), and more held layers by 0.07 eV (3.3%), where the percentages are of those energies' mean size.", "method": "Plane-wave PAW DFT in our DFT code. rev-vdW-DF2 made the structures and vibrations, from starts that learned potentials proposed, and r²SCAN+rVV10, optB88-vdW and RPBE are single points on those structures. optB88-vdW is close kin to rev-vdW-DF2, so their agreement shows little. RPBE has no dispersion, so it binds large fragments too weakly, to the slab and to each other. A star marks what is adsorbed. Energies are electronic, with no zero-point energy unless they say so. PET-MAD ran with D3 dispersion. The slab is Ru100, with its lowest 50 atoms held, in a cell of 1.59 nm² by 27.5 Å, with a dipole correction. Its k-mesh is 2×2 shifted for structures and 3×3 shifted for energies, which are extrapolated from a Gaussian smearing of 0.2 eV. Each energy had a search for lower electronic states. rev-vdW-DF2's also tested for a magnet, and the other methods have spin only where it found one. In a bond or a structure the slab's atoms are marked (s) and the layer's (l), and z is from the slab's highest atom under the layer alone. Atoms count as bonded within 1.22 times the sum of their covalent radii plus 0.1 Å, and hollows of different stacking aren't told apart. Wavenumbers are with the slab held still, so by the reduced mass the stretch of a bond to one of its atoms is too low, by up to about half where that atom is much the lighter. The layer is held still too, so the stretch of a heavy atom's bond to one of its light atoms can be several times too low. The layer's copies are spectators, and whatever the equation names is added to them. Every structure has that same count, which stay whole on the slab but are arranged anew, and its energy is taken against the layer alone, as its own search arranged it, which needn't be the lowest way. What is added can squeeze the spectators into the rest of a small cell, which can cost more than on a wide face at this coverage. Only a metal atom that is added, bare or in a complex, may bond to spectators, and not if one of its ligands is their like. Any other bond to one counts as another species, and so as another step. Whether such a layer would form, or last at a process's temperature, isn't tested here. Each reactant and product is at its lowest found, in a cell of its own with the whole layer. But Ru(acac)2(CO)2* was sought by landing the free molecule, so a lower form may lie behind a barrier. A path may pass through such a form, and the values still count from the given one.", "the_layer_alone_in_rev-vdW-DF2": {"copies_by_their_bonds": {"O to 3 Ru": 8}}, "search": "The learned potential PET-MAD began 64 scans, and refined the lowest. DFT tried 3 of its lowest paths, and a lower one may exist. Moves between sites, of the spectators too, are taken to be faster than the step.", "known_errors": ["Against 15 barriers of small molecules on Ru, Rh, Ir and NiAl, derived from measurements (three are those of functionals that match molecular beams, one of them RPBE), the mean absolute error was 0.41 eV (46% of the mean size) in rev-vdW-DF2, 0.50 (55%) in r²SCAN+rVV10, 0.35 (39%) in optB88-vdW and 0.16 (18%) in RPBE. On average rev-vdW-DF2 put the 7 from the gas 0.56 eV (77%) too low, the 5 splittings on the surface 0.29 eV (31%) too low and the 3 recombinations 0.28 eV (22%) too high. In rev-vdW-DF2, 29 differences between them of over 0.2 eV (0.87 on average) were 58% off, and 86% had the right sign. So rev-vdW-DF2 missed our pass mark (0.2 eV and 25%, with differences under 50% off and 85% right in sign). RPBE met it. Trends between faces are barely tested. No measured case had a halogen, a precursor or a large ligand, or was on Mo or a silicide.", "In all 26 whole reactions that were checked against tabulated enthalpies (of metal halides, carbonyls and RuO₄), all four methods put the way from the gaseous precursor to the film too far uphill, by a mean 1.6 to 1.9 eV a molecule (47% to 57% of the mean size). Their spread doesn't show this error, and how it's shared among the steps is unknown.", "That check is of clean faces. Among spectators only two values were checked, water's binding among O on Ru and CO's barrier to burning among O on Rh (with 0.44 of a layer, against the measured 0.5), and the mean absolute error was 0.18 eV (20% of the mean size) in rev-vdW-DF2, 0.33 (37%) in r²SCAN+rVV10, 0.18 (21%) in optB88-vdW and 0.27 (30%) in RPBE. These are too few for a pass.", "A lower arrangement may exist. A fragment that is no step's reactant has seldom had such a start.", "Of 161 random states and tops on covered faces, a search twice as long from another seed found one lower by over 0.1 eV for 29 (18%), by 1.12 eV at most, and only a higher one for 25. It found one for 1 of the 2 that had none.", "In 14 random cases with no spin in the narrower cells, VASP's r²SCAN+rVV10 gave the saddles' heights over their two ends within 0.008 eV of this program's on average (1.0% of their mean size), and 0.04 eV at worst."], "outcome": "On the lowest proposed path DFT couldn't converge this step's saddle, so the barrier is only an estimate, which may be too high or too low. The top is no stationary point: DFT relaxed it with its reacting coordinates held where PET-MAD's path was highest, and with springs on any other bond within the adsorbate that was about to part. ", "in_rev-vdW-DF2": {"apart": {"Ru(acac)2(CO)2*": "Ru to 1 Ru; O to 1 Ru (×3); C to 1 Ru (×2); H to 1 Ru", "O*": "O to 3 Ru"}, "at_the_top": {"bonds_to_the_slab_Å": {"Ru1–Ru(s)": [2.61], "O7–Ru(s)": [2.17], "C8–Ru(s)": [2.22], "O15–Ru(s)": [2.12], "C32–Ru(s)": [2.08, 2.43], "O33–Ru(s)": [2.21], "O34–Ru(s)": [2.01, 2.04, 2.09]}, "own_bonds_Å": {"C2–C6": 1.51, "C6–O7": 1.3, "C6–C8": 1.46, "C8–C10": 1.47, "C10–C11": 1.5, "C10–O15": 1.27, "C16–C20": 1.51, "Ru1–O21": 2.09, "C20–O21": 1.29, "C20–C22": 1.4, "C22–C24": 1.4, "C24–C25": 1.5, "Ru1–O29": 2.06, "C24–O29": 1.28, "Ru1–C30": 1.87, "C30–O31": 1.17, "Ru1–C32": 1.93, "C32–O33": 1.23}, "bader_charge_e": -1.58, "bader_charges_e": {"Ru1": 0.89, "C2": 0.01, "C6": 0.69, "O7": -1.07, "C8": -0.17, "C10": 0.82, "C11": 0.02, "O15": -1.11, "C16": 0.02, "C20": 0.74, "O21": -1.09, "C22": -0.05, "C24": 0.76, "C25": 0.01, "O29": -1.08, "C30": 0.86, "O31": -1.09, "C32": 0.59, "O33": -1.07, "O34": -0.82}, "work_function_eV": {"the_layer_alone": 5.69, "with_it": 4.45}, "to_the_nearest_spectators_Å": ["H27–O(l) 2.52", "H9–O(l) 2.55", "H4–O(l) 2.58"]}}, "notes": ["Some of the clean face's values are from a cell of another width.", "The clean face's top is no saddle."], "run_times": ["a search for a fragment's layers with the learned potential PET-MAD (137 atoms): 3,325 s on 16 vCPUs (AMD EPYC).", "anneals by molecular dynamics, and relaxations with a learned potential, and not DFT (108 atoms): 91 s on one shared H100.", "relaxations with a learned potential, and not DFT (108 atoms): 1 s on one shared H100.", "rev-vdW-DF2 relaxation of a slab in our DFT code, 4 runs (108 atoms): 76 to 169 s each on 16 vCPUs (AMD EPYC).", "rev-vdW-DF2 single point on a slab in our DFT code, with a search for lower electronic states, 3 runs (108 atoms): 48 to 780 s each on 16 vCPUs (AMD EPYC).", "a search for a fragment's poses with the learned potential PET-MAD (133 atoms): 1,183 s on 16 vCPUs (AMD EPYC).", "a search for a step's saddles with the learned potential PET-MAD, 2 runs (134 to 142 atoms): 7,586 to 7,858 s each on 16 vCPUs (AMD EPYC, Intel Xeon).", "a search for a fragment's poses among spectators with the learned potential PET-MAD (141 atoms): 571 s on 16 vCPUs (Intel Xeon).", "rev-vdW-DF2 search for a saddle and its ends in our DFT code, with the learned potential PET-MAD choosing the steps (142 atoms): 10,230 s on 16 vCPUs (Intel Xeon).", "r²SCAN+rVV10 single point on a slab in our DFT code, with a search for lower electronic states, 2 runs (108 to 142 atoms): 284 to 595 s each on 16 vCPUs (AMD EPYC).", "optB88-vdW single point on a slab in our DFT code, with a search for lower electronic states, 2 runs (108 to 142 atoms): 93 to 182 s each on 16 vCPUs (AMD EPYC).", "RPBE single point on a slab in our DFT code, with a search for lower electronic states, 2 runs (108 to 142 atoms): 75 to 256 s each on 16 vCPUs (AMD EPYC, Intel Xeon).", "a run of our DFT code that needed more memory (142 atoms): 468 s on 16 vCPUs (AMD EPYC).", "rev-vdW-DF2 single point on a slab in our DFT code, with a search for lower electronic states (142 atoms): 633 s on 32 vCPUs (Intel Xeon).", "rev-vdW-DF2 force constants of an adsorbate by finite differences in our DFT code, 6 runs (142 atoms): 1,272 to 2,345 s each on 16 vCPUs (AMD EPYC, Intel Xeon)."]}